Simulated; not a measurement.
{"formula": "FeGe2", "space_group": "I4/mcm", "property": "a structure, formation energy and energy above competing phases from up to four learned potentials", "method": {"name": "a look by learned potentials, starting from the crystal as relaxed in r²SCAN", "program": "UPET 0.3.1; MACE 0.3.16; ASE 3.30", "run_in": "the learned potential PET-OMATPES", "as_run": ["Learned potentials relaxed the crystal again, with its symmetry kept, so the structure and all values here come from their relaxations and not from DFT's. They give no moments and no gap. This is PET-OMATPES's structure."], "in_general": "Up to four learned potentials, and not DFT, relax the crystal, its elements and its likeliest competing phases: PET-MAD 1.6 and PET-OMATPES, which learned r²SCAN, and PET-OMat and MACE-MPA-0, which learned PBE. The first that suits it gives the values. None has dispersion or tells magnetic orders apart. For nine in ten dense, nonmagnetic crystals, volume was within 1% of r²SCAN's, and energy above competing phases within 25 meV per atom. ASE relaxes each structure, and our own scripts compare their energies. A gas is taken as a solid, with a fixed correction to r²SCAN's gas in the potentials that learned that functional.", "caveats": ["In our tests against r²SCAN, PET-OMATPES's formation energies were typically 0.1 eV too high for each Fe (with a scatter of 0.15)."]}, "notes": ["potential | learned from | space group | volume (Å³ per atom) | formation energy (eV per atom) | height above the lowest mixture (meV per atom) | height above the formula's lowest other listed structure (meV per atom)", "In our tests against r²SCAN, PET-OMATPES's formation energies were typically 0.1 eV too high for each Fe (with a scatter of 0.15).", "Fixed settings of the potentials' relaxations of a crystal and its competing phases, unless a run says otherwise: BFGS moves the atoms and the cell together, in steps of up to 0.15 Å, until the forces are under 0.003 eV/Å or ten energies in a row lie within 0.04 meV per atom. It stops after 300 steps, or fewer in a cell of over 20 atoms, and has then settled only if its energy moved by under 2 meV per atom in the last fifth of those steps."], "values": {"volume_in_a_learned_potential_at_its_own_relaxed_structure_in_Å³_per_atom": 14.29, "formation_energy_in_a_learned_potential_at_its_own_relaxed_structures_in_eV_per_atom": 0.126, "energy_above_competing_phases_in_a_learned_potential_at_its_own_relaxed_structures_in_meV_per_atom": 159}, "structure": {"cell": {"a": 5.911, "c": 4.918}, "sites": [["Fe", "4a", 0, 0, 0.25], ["Ge", "8h", 0.1546, 0.6546, 0]], "relaxed_in": "r²SCAN", "starting_structure": "a calculated one from the Materials Project"}, "notes_on_the_results": {"notes": ["Learned potentials relaxed the crystal again, with its symmetry kept, so the structure and all values here come from their relaxations and not from DFT's. They give no moments and no gap. This is PET-OMATPES's structure.", "Relaxed FeGe₂: space group I4/mcm, 6 atoms in the primitive cell, 14.29 Å³ per atom, 7.79 g/cm³", "{\"group\": \"I4/mcm\", \"cell\": {\"a\": 5.916, \"c\": 4.902}, \"sites\": [[\"Fe\", \"4a\", 0, 0, 0.25], [\"Ge\", \"8h\", 0.1552, 0.6552, 0]]}", "Neighbours: Fe has 2 Fe at 2.45 Å and 8 Ge at 2.55 Å. Ge has 4 Fe at 2.55 Å and 3 Ge (1 at 2.60 and 2 at 2.92 Å).", "PET-OMATPES | r²SCAN | I4/mcm | 14.29 | 0.126 | 159 | −10", "PET-OMat | PBE | I4/mcm | 14.56 | −0.061 | 8 | 25", "MACE-MPA-0 | PBE | I4/mcm | 14.64 | −0.030 | 26 | 16", "Each potential's energies are on its own scale. It relaxed the elements too, and the listed phases that were likeliest to compete: 7 compounds of other formulas and one other structure of this formula. In PET-OMATPES the energy above these competing phases is 159 meV per atom, which is the height above the mixture.", "PET-MAD is left out, since it learned from calculations without spin. Given the above, the following numbers count as no result, and can be far off. PET-MAD gave a volume of 13.79 Å³ per atom, a formation energy of −0.102 eV per atom, a height of 27 meV per atom above the lowest mixture and a height of 105 meV per atom above the formula's lowest other listed structure.", "In PET-OMATPES, the lowest mixture is 56% elemental Ge (space group Fd-3m) and 44% Fe₃Ge (from the Materials Project, space group Pm-3m), by atoms. In PET-OMat and MACE-MPA-0, it is 56% Fe₃Ge₂ (structure by analogy, space group R-3m) and 44% elemental Ge (space group Fd-3m), by atoms. In PET-MAD, it is 58% elemental Ge (space group Fd-3m) and 42% Fe₄Ge (structure by analogy, space group C2/c, relaxed from P-1), by atoms. In each potential, the formula's lowest other listed structure is FeGe₂ (structure by analogy, space group C2/m).", "Relaxing the crystal took 9 steps in PET-OMATPES (from PET-OMat's result), 8 steps in PET-OMat and 11 steps in MACE-MPA-0."]}, "run_times": {"this_calculation": ["The learned potentials MACE-MPA-0, PET-MAD, PET-OMat and PET-OMATPES, relaxation in each, 13 runs: from 21 s (1 atom) to 49 s (16 atoms) on 4 vCPUs (AMD EPYC), summing to 6.6 min."]}}